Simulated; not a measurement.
{"formula": "CuAs2F8", "space_group": "C2/m", "property": "electric field gradients and quadrupole couplings", "method": {"name": "r²SCAN+U+rVV10 (U = 3 eV on Cu)", "program": "dft", "known_error": "In our tests on 74 crystals, none a known magnet or with a U, 83 quadrupole couplings lay typically 10% from the measured ones, but small ones can be far off, and in four salts with nearly degenerate d orbitals Fe's Mössbauer splittings were mostly 1.6 to 3 times too large."}, "notes": ["The gradients are for atoms at rest. Vzz is the tensor's principal value of largest size. A coupling is the size of eQVzz/h, for the isotope's tabulated quadrupole moment Q (Stone, IAEA, INDC(NDS)-0833, 2021). A site's number counts its element's sites in the structure's order.", "The gradients are those of the magnetic state, whose order, uneven filling of the orbitals or slight distortion can give a site a gradient or an asymmetry that the structure's symmetry forbids. Where it makes a site's atoms differ, the largest is given. An NQR line leaves out the hyperfine field of that order, which would split it.", "The remaining notes are on the crystal's structure and ground state.", "In our tests on five chlorides and bromides, the gap in r²SCAN with a U was up to 1.5 eV too narrow. We have tested no fluoride, whose gap may be several eV too narrow.", "r²SCAN+U+rVV10 can choose the wrong magnetic order, or give one to a crystal that really has none."], "caution": "The crystal's structure or ground state is in some doubt; see the notes after the results.", "structure": {"cell": {"a": 9.403, "b": 7.559, "c": 4.745, "beta": 101.64}, "sites": [["Cu", "2a", 0, 0, 0], ["As", "4i", 0.2859, 0, 0.4841], ["F", "4i", 0.1148, 0, 0.7376], ["F", "4i", 0.3927, 0, 0.2171], ["F", "8j", 0.1667, 0.162, 0.2818]], "relaxed_in": "r²SCAN+U+rVV10 (U = 3 eV on Cu)", "starting_structure": "a calculated one from the Alexandria database"}, "values": {"sites": {"Cu": {"Vzz_1e21_V_per_m2": 16.4, "asymmetry": 0.36, "Vzz_axis": "towards a neighbouring F", "isotope": "63Cu", "quadrupole_coupling_size_MHz": 87.5, "highest_NQR_line_MHz": 44.7}, "As": {"Vzz_1e21_V_per_m2": -24.4, "asymmetry": 0.38, "isotope": "75As", "quadrupole_coupling_size_MHz": 184, "highest_NQR_line_MHz": 94.0}, "F1": {"Vzz_1e21_V_per_m2": 15.4, "asymmetry": 0.16}, "F2": {"Vzz_1e21_V_per_m2": 13.4, "asymmetry": 0.2}, "F3": {"Vzz_1e21_V_per_m2": 14.9, "asymmetry": 0.5}}}, "ground_state": {"method": "r²SCAN+U+rVV10", "program": "dft", "energy_above_hull_meV_per_atom": 120, "magnetic_order": "antiferromagnetic"}, "notes_on_the_results": {"notes": ["By Löwdin's projections, Cu's d orbitals hold 9.16 electrons, and dxy + dx²−y² − (dxz + dyz)/2 − dz² is +0.77, with z along the axis of Vzz. These counts move charge from anions to cations, so they compare only between sites with like neighbours, and to about 0.03 electron. A positive imbalance makes Vzz more positive, but uneven p orbitals, which aren't counted, often outweigh it.", "The remaining notes are on the crystal's structure and ground state.", "The electrons with a U may settle in several states, and this is the lowest that a search found in this cell."]}, "run_times": {"this_property": ["r²SCAN+U+rVV10 single point with electric field gradients (22 atoms, 120 k-points, spin-polarised): 57 s on 16 vCPUs (Intel Xeon).", "r²SCAN+U+rVV10 single point (22 atoms, 120 k-points, spin-polarised): 38 s on 16 vCPUs (AMD EPYC).", "Together these used 25 vCPU-minutes."]}}